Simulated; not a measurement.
{"property": "adsorption energy", "adsorbate": "GaMe3", "adsorbate_name": "trimethylgallium", "adsorbate_formula": "C3H9Ga", "surface": "bare Ag(111)", "series": ["Adsorption of the compounds MMe3 on bare Ag(111), changing the central atom M", "Adsorption of GaMe3 on the close-packed faces of bare metals, changing the metal"], "definition": "The energy of the slab with one adsorbate, less those of the relaxed clean slab and the free adsorbate, so that a negative one means binding. It has no zero-point, thermal or spin–orbit term.", "method": "Plane-wave PAW DFT, with a dipole correction and Gaussian smearing of 0.2 eV, extrapolated to none. r²SCAN+rVV10 relaxed the slabs at a cutoff of 570 eV with a shifted 2×2 mesh, and their energies are single points with a shifted 4×4 mesh. rev-vdW-DF2 and vdW-DF2 each relaxed the lowest structure and its references again, with no search of its own (so a looser form may be lower in it) and with the slab scaled to its own lattice, at 510 eV (570 for vdW-DF2). The free adsorbate is in a box, at Γ with 0.01 eV of smearing, relaxed from a conformer that the learned potential OrbMol chose. The DFT code's cutoffs are the middle of a smooth edge, and its single points have its search for lower electronic states. The slab's runs have no spin.", "slab": "The slab was cut from the bulk crystal, with 4 atomic layers. The lowest 2 are held at the bulk's places. Its cell has 64 Ag, and one adsorbate on one side, which is 0.87 per nm².", "search": "The learned potential PET-MAD with D3 and another learned potential proposed poses from 240 starts and 48 further moves. DFT took a few steps in 10 trials, and went on to relax 4. The search was for the whole molecule, and didn't look for its reactions, whose products may lie much lower. Starts were put in contact, so a barrier may lie between the gas and a structure here.", "known_errors": "Against 16 measured energies of NH₃ and small organic molecules on Cu, Ag, Au and Pt, r²SCAN+rVV10 failed our check. It missed them by 0.22 eV on average (31% of their mean), always binding too strongly, and changes between like cases by 0.22 eV (42%). The other methods' errors in the energies were 11% in rev-vdW-DF2, 34% in vdW-DF2 and 55% in RPBE (4 cases). None of those adsorbates had Ga. Against the RPA on its own structures, on Cu, Ru, Mo and TiN, r²SCAN+rVV10 bound molecules more strongly by 0.42 eV on average (44%, in 38 cases), and atoms and radicals by 0.45 eV (12%, in 17). rev-vdW-DF2 did so by 21% and 13%. In 70 random cases, two searches that were at least as thorough as this one differed by over 0.05 eV in five (by up to 1.2 eV, or about 50%), and in a sixth only one of them found a minimum with the molecule whole. So a lower structure is missed in a few per cent or more. In 25 cases, 1.3 to 2 times the area moved the energy by 0.02 eV on average (1%), and 0.19 at most. On ten metallic faces two more held layers moved CO's and O's energies by 0.06 eV on average (2%), and by 0.13 at most.", "adsorption_energy_eV": {"r²SCAN+rVV10": -0.82, "rev-vdW-DF2": -0.53, "vdW-DF2": -0.42}, "agreement": "The 3 functionals agree on the sign. They span 0.40 eV, or 49% of r²SCAN+rVV10's value.", "log10_of_the_desorption_rate_per_s": {"about": "Only an estimate, which takes the binding energy for the barrier. Its prefactor of 1e16 per second is assumed, and could be off by two or three powers of ten. Each 0.1 eV of error in the energy is about another, and r²SCAN+rVV10 mostly binds too strongly, so the true rate is probably higher, and may lie outside the range. A reaction may come first.", "150 °C": {"r²SCAN+rVV10": 6, "range_over_the_functionals": [6, 11]}, "300 °C": {"r²SCAN+rVV10": 9, "range_over_the_functionals": [9, 12]}}, "in_r²SCAN+rVV10": {"geometry": {"about": "A bond here is a distance within 0.4 Å of the sum of two covalent radii, or 0.3 Å with H.", "binding": "Its Ga is bonded to 3 Ag of the surface, in a hollow with no atom of the next layer beneath it.", "bonds_to_the_surface": {"adsorbate Ga (which had bonds to 3 C) to surface Ag": {"ang": [2.99, 2.99, 2.99], "bond_index_ICOBI": [0.15, 0.15, 0.15]}}, "height_of_its_lowest_Ga_over_the_outermost_Ag_ang": 2.51, "its_most_changed_bonds_free_and_adsorbed_ang": {"Ga–C": [[1.96, 1.992], [1.96, 1.992], [1.96, 1.992]]}, "angles_free_and_adsorbed_deg": {"at its bonded Ga": [[119.9, 120.0, 120.1], [114.6, 114.6, 114.6]]}, "largest_move_in_the_slab_but_for_H_ang": {"Ag": 0.03}, "shortest_distance_to_its_periodic_images_ang": 6.33}, "parts_of_the_energy_eV": {"straining_the_slab": 0.01, "straining_the_adsorbate": 0.3, "between_its_periodic_images_without_the_slab": 0.0, "joining_the_two_in_those_shapes": -1.13}, "rVV10's_term_within_the_whole_eV": -0.48, "bader_charges_e": {"net_on_the_adsorbate's_atoms": -0.13, "at_its_closest_bonds_before_and_after": {"adsorbate Ga (which had bonds to 3 C)": [1.31, 1.19], "surface Ag": [-0.02, 0.01]}}, "dipole_of_the_free_adsorbate_debye": 0.0, "work_function_clean_and_covered_eV": [4.51, 4.36], "d_band_centre_of_the_clean_site_from_the_fermi_level_eV": {"Ag": -4.39}, "other_relaxed_structures": [{"binding": "Its Ga is bonded to 3 Ag of the surface, in a hollow with an atom of the next layer beneath it.", "closest_bonds": ["adsorbate Ga (which had bonds to 3 C) to surface Ag, 2.98 Å", "adsorbate Ga (which had bonds to 3 C) to surface Ag, 2.99 Å"], "energy_from_the_same_zero_eV": -0.82}], "structure": {"about": "In Å, from the slab's nearest atom, with z along the outward normal.", "cell_ang": [[11.53, 0.0, 0.0], [-5.765, 9.985, 0.0], [0.0, 0.0, 28.0]], "adsorbate": ["Ga 0.00 1.66 2.49", "C -1.70 2.59 2.96", "H -1.75 3.64 2.65", "H -1.67 2.59 4.06", "H -2.61 2.08 2.66", "C 0.03 -0.28 2.96", "H 0.02 -0.26 4.06", "H 0.94 -0.81 2.66", "H -0.84 -0.85 2.63", "C 1.66 2.65 2.96", "H 2.59 2.17 2.65", "H 1.68 3.70 2.64", "H 1.64 2.65 4.06"], "nearest_atoms_of_the_slab": ["Ag 0.00 0.00 0.00", "Ag -1.44 2.49 0.00", "Ag 1.44 2.49 0.00", "Ag -1.45 -2.51 -0.03", "Ag 2.89 4.99 -0.03", "Ag -2.89 4.99 -0.03", "Ag 4.33 2.49 -0.03", "Ag 1.44 -2.51 -0.03", "Ag -4.33 2.49 -0.03", "Ag 0.00 5.00 -0.03", "Ag -2.90 -0.01 -0.03", "Ag 2.89 -0.01 -0.04"]}}, "as_the_other_functionals_relaxed_it": {"rev-vdW-DF2": {"lattice_longer_by_percent": 0.8, "binding": "Its Ga is near enough to the surface's Ag for a long or partial bond.", "distance_from_its_Ga_to_Ag_ang": 3.16}, "vdW-DF2": {"lattice_longer_by_percent": 6.2, "binding": "No atom of it is within bonding distance of the surface, and it has no ordinary hydrogen bond.", "distance_from_its_Ga_to_Ag_ang": 3.79}}, "orbital_levels_from_the_vacuum_eV": {"about": "An empty level within 1.2 eV of the vacuum is left out.", "r²SCAN+rVV10": {"free_adsorbate": {"highest_filled": -6.41}}}, "runs_below": "They are those on the slab with its adsorbate, and any that ran out of memory. The references' had like inputs, and are left out with their warnings. The first steps were stopped after six on purpose, which the DFT code can call a failure.", "run_times": ["relaxations with a learned potential, and not DFT (77 atoms): 19 s on one shared H100.", "search for poses with the learned potential PET-MAD-S 1.6.0 and D3 (77 atoms): 1,187 s on 16 vCPUs (AMD EPYC).", "r²SCAN+rVV10 first steps from several poses in the DFT code, 3 runs (77 atoms): 1,896 to 3,294 s each on 8 vCPUs (Intel Xeon).", "r²SCAN+rVV10 relaxation, 4 runs (77 atoms): 84 to 1,171 s each on 8 vCPUs (AMD EPYC, Intel Xeon).", "r²SCAN+rVV10 single point, 2 runs (77 atoms): 640 to 742 s each on 16 vCPUs (AMD EPYC, Intel Xeon).", "rev-vdW-DF2 relaxation (77 atoms): 454 s on 8 vCPUs (Intel Xeon).", "rev-vdW-DF2 single point (77 atoms): 121 s on 16 vCPUs (AMD EPYC).", "vdW-DF2 relaxation (77 atoms): 1,432 s on 8 vCPUs (Intel Xeon).", "vdW-DF2 single point (77 atoms): 152 s on 16 vCPUs (AMD EPYC)."]}